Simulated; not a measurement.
{"formula": "Ca3AgIn3Si2", "space_group": "P-62m", "property": "optical response and colour of a metal", "method": {"name": "r²SCAN", "program": "dft", "known_error": "In our tests on 21 metals, its reflectance near 633 nm missed the measured one by 4 percentage points in the median, but by 19 to 28 in copper, TiN and AuAl₂, and in an earlier test by 38 in VN."}, "notes": ["The spectrum is that of independent particles, without local fields or spin–orbit coupling. The free electrons' damping isn't calculated, but taken as 0.1 eV. The transitions between bands are smeared by 0.1 eV, and their lifetimes, which would smooth peaks and dips, are left out.", "A reflectance is a flat surface's at normal incidence, and the colour is that of its mirror reflection in daylight. They and ε are means over polarisations. The film is free-standing and has that mean ε, and the sunlight is AM1.5G. The sphere is far smaller than the wavelength, and a value for a range is a mean over photon energy. The dip is the lowest clear local minimum from 390 to 750 nm, and its place is only rough.", "The lowest plasmon is taken as the first energy at which ε₁ rises through zero with an ε₂ under 2, or under 5 if that zero is sharp. The strongest peak of energy loss can lie far higher. Over 8 eV ε₁ often grazes zero, so the plasmon can be many eV wide, and another zero could have counted. Its energy hasn't been tested against measurement."], "structure": {"cell": {"a": 7.323, "c": 4.51}, "sites": [["Ca", "3f", 0.4217, 0, 0], ["Ag", "1a", 0, 0, 0], ["In", "3g", 0.7475, 0, 0.5], ["Si", "2d", "1/3", "2/3", 0.5]], "relaxed_in": "r²SCAN", "starting_structure": "a guess, made by putting other elements into a known structure and scaling its cell"}, "values": {"unscreened_plasma_energy_of_free_electrons_eV": 3.04, "least_unscreened_plasma_energy_over_polarisations_eV": 2.97, "polarisation_of_plasmon_and_onset": "none, as they are those of the mean ε", "lowest_plasmon_eV": 12.28, "interband_onset_eV": null, "reflectance_percent": {"450 nm": 55, "550 nm": 63, "633 nm": 57, "650 nm": 54}, "permittivity_at_633_nm": {"ε1": 9.9, "ε2": 31}, "dip_in_reflectance": {"wavelength_nm": 690, "reflectance_percent": 52}, "interband_ε2": {"0.5 eV": 8.6, "0.75 eV": 9.7, "1 eV": 23, "1.25 eV": 41, "1.5 eV": 29, "2 eV": 33, "3 eV": 15, "5 eV": 4.8}, "colour_CIELAB": {"L*": 83, "a*": -5, "b*": 6, "C*": 7}, "sunlight_absorbed_by_an_opaque_piece_percent": 43, "daylight_through_a_10_nm_film_percent": 15, "width_of_hyperbolic_range_eV": 0.0, "absorption_of_a_small_sphere_in_water_um2_per_um3": {"400 to 700 nm": 14, "700 to 1350 nm": 3.8}, "mean_interband_ε2_from_800_to_2500_nm": 24}, "ground_state": {"method": "r²SCAN", "program": "dft", "energy_above_hull_meV_per_atom": 50, "magnetic_order": "none"}, "notes_on_the_results": {"notes": ["The free electrons' plasma energy is 3.04 eV (3.0 across c and 3.2 along c). The mean ε₁ first rises through zero at 0.52 eV, but with an ε₂ of 15 that is too damped to count as a plasmon. The lowest zero that is sharp, or has little loss, is the plasmon at 12.28 eV.", "Up to 8 eV, the mean ε₂ of the transitions between bands has local peaks of 45 at 1.2 eV and 33 at 2.1 eV. It is already over 1 at 0.3 eV, the lowest energy that is looked at, so no onset is given. A clear window, in which it stays under 1 just above the plasmon, is looked for only where the plasmon lies under 5 eV.", "At 633 nm, depending on the polarisation, it reflects 58% across c and 54% along c, a contrast of 4 points.", "The absorption of a small sphere of it in water has no strong, clear peak between 0.5 and 5 eV, but rises to 126 μm² per μm³ by 5 eV. The sphere's plasmon needs ε₁ near −3.5 and a small ε₂.", "From 2.83 eV to 4.48 eV, ε₁ is negative for one polarisation and positive for another, and that is the widest of several such stretches. But to count as hyperbolic it has to be larger in size than ε₂ in both, and no such range is 0.05 eV wide. Within that stretch it comes nearest at 3.56 eV, where ε is −10 + 9.1i across c and 6.0 + 8.3i along c."]}, "run_times": {"this_property": ["r²SCAN single point with independent-particle optics (9 atoms, 360 k-points, 123 bands, k·p interpolation between the k-points): 3.7 min on 4 vCPUs (AMD EPYC)."]}}